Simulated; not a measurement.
{"formula": "Bi14O16(SeO4)5", "space_group": "C2", "property": "point defect", "of": {"defect": "Sn on Bi's site", "site": ["Bi", "4c", 0.2441, 0, 0.8178]}, "method": {"name": "r²SCAN supercell at one k-point, searched from several starting structures in PBEsol, relaxed in VASP, given its energies by single points in our DFT code, corrected for its size, and set against HSE06's band edges", "program": "VASP 6.6.1 for the supercells' structures, with our DFT code for their energies, our DFT code for the band edges and the permittivity, and pydefect 0.10.1 for the correction", "known_error": "Twenty donors' levels were 0.15 eV from measured ones on average, but the seven deeper than 0.1 eV were 0.4 off and the worst 1.4; formation energies were 0.5 eV off for Schottky and Frenkel pairs, nearly all in halides, and a like calculation of neutral oxygen vacancies was 0.8 eV off. All those tests but the oxygen vacancies' had VASP's energies for the supercells, and not our DFT code's. The cells weren't relaxed again in our DFT code, which would usually change the energies only slightly."}, "notes": ["Only the nearest neighbours are listed, so longer bonds may be left out. In such a compound of Bi, HSE06's gap may be too wide as well as too narrow, and the levels' depths err with it. The edges' error also passes into the formation energies of charged states, and of those with a shallow or localised carrier.", "The remaining notes are on the crystal's structure and ground state.", "With spin–orbit coupling a gap in r²SCAN is usually too narrow, so it needn't be nearer the real one than the gap without."], "caution": "Some of these results are doubtful; see the notes after them.", "structure": {"cell": {"a": 35.095, "b": 5.72, "c": 8.316, "beta": 101.44}, "sites": [["Bi", "4c", 0.0262, 0.0028, 0.3217], ["Bi", "4c", 0.0513, 0.499, 0.6129], ["Bi", "4c", 0.1021, 0.4945, 0.2621], ["Bi", "4c", 0.1314, 0.9895, 0.5538], ["Bi", "4c", 0.1788, 0.0031, 0.2172], ["Bi", "4c", 0.2107, 0.5707, 0.5323], ["Bi", "4c", 0.2441, 0, 0.8178], ["Se", "2a", 0, 0.4949, 0], ["Se", "4c", 0.0796, 0.0038, 0.938], ["Se", "4c", 0.1682, 0.5238, 0.893], ["O", "2b", 0, 0.2317, 0.5], ["O", "2b", 0, 0.7249, 0.5], ["O", "4c", 0.0132, 0.3366, 0.8538], ["O", "4c", 0.0356, 0.6575, 0.1016], ["O", "4c", 0.0443, 0.8658, 0.8116], ["O", "4c", 0.0669, 0.1319, 0.0991], ["O", "4c", 0.0732, 0.2731, 0.4307], ["O", "4c", 0.0778, 0.7592, 0.4444], ["O", "4c", 0.0967, 0.1939, 0.823], ["O", "4c", 0.1139, 0.8183, 0.0203], ["O", "4c", 0.1344, 0.5819, 0.7304], ["O", "4c", 0.1479, 0.2227, 0.3695], ["O", "4c", 0.1519, 0.7395, 0.3828], ["O", "4c", 0.1575, 0.4089, 0.0602], ["O", "4c", 0.1938, 0.7643, 0.9525], ["O", "4c", 0.1997, 0.9244, 0.6181], ["O", "4c", 0.1992, 0.3426, 0.8296], ["O", "4c", 0.2295, 0.7376, 0.3308], ["O", "4c", 0.232, 0.2197, 0.3066]], "relaxed_in": "r²SCAN", "starting_structure": "a guess, made by putting other elements into another crystal's structure, and relaxing or resizing it with learned potentials"}, "values": {"host_band_gap_eV": 3.86, "stable_charges": null, "transition_levels": [{"charges": "0/-1", "above_valence_band_eV": null, "below_conduction_band_eV": null}], "formation_energy_with_fermi_level_at_valence_band_top_eV": {"0": null, "-1": 3.1}, "formation_energy_with_fermi_level_in_mid_gap_eV": 1.17, "growth_for_these_energies": {"chemical_potentials_from_elements_at_0_K_eV": {"Sn": -5.03, "Bi": -3.06}, "in_equilibrium_with": ["solid Bi₁₀O₁₂(SeO₄)₃ (structure by analogy)", "solid SnO₂ from the Materials Project", "solid Bi₂O₂(SeO₃) from the Materials Project"]}}, "ground_state": {"method": "r²SCAN", "program": "our DFT code", "energy_above_hull_meV_per_atom": 0, "magnetic_order": "none"}, "notes_on_the_results": {"notes": ["Charges from +1 to −1 were calculated, in a supercell of 110 atoms whose images lie 10.1 Å apart. There, at one mean-value k-point, away from Γ, VASP relaxed twelve defect structures with PBEsol, and then, with r²SCAN, the best at each charge that the defect held. A relaxation stops, often at its first step in the second functional, once it is predicted to gain under 4 meV more in the first or 8 meV in the second, and that gain is counted. One that runs out of steps may have up to 50 meV left. The size correction (after Kumagai and Oba) uses a static permittivity of 22 to 47 by axis. Of three sites it is on the one that is lowest at a charge of −1, by 0.73 and 0.80 eV in PBEsol. Its other charges were started only there, and on another site its levels may differ. Of the seven sites that Bi has, only three were calculated.", "Aligned by the mean electrostatic potential, HSE06's valence-band top lies 0.54 eV below r²SCAN's, and its conduction-band bottom 0.29 eV above r²SCAN's, whose gap is 3.03 eV with the supercell's settings. These values leave out spin–orbit coupling, which narrows the ground state's gap by 0.38 eV. Unless it is said below, a deep level stays put while those edges move, so its depth changes by that edge's shift.", "The formation energies and levels are from single points in our DFT code with r²SCAN, at the same k-point, on the structures that VASP relaxed: the perfect cell's and the defect's at charges of +1, 0 and −1. The elements' energies are our DFT code's too, as the chemical potentials are. The structures, the spins, the orbitals that decide which states count and the trapped hole's binding are VASP's. So are r²SCAN's own gap and band edges above.", "The level (0/−1) isn't settled: at a charge of 0, the search for a trapped hole found only one that has at most a quarter of its orbital on any one atom, and whose depth this method can't give. Such a carrier can still be a small polaron that one atom shares with its neighbours. By r²SCAN or r²SCAN+rVV10, with the self-interaction taken out, most that we examined had over two thirds of their orbital on seven atoms. Whatever that state's energy, the charges +1 and −1 cross 1.72 eV above the valence-band top and 2.14 eV below the conduction-band bottom, so the acceptor level is at least that deep.", "At a charge of −1, it has 5 O at 1.96 to 2.27 Å, where Bi had 4 O at 2.09 to 2.53 Å, and one O atom has moved 1.6 Å off its site. At a charge of +1, it has 6 O at 1.99 to 2.20 Å, where Bi had 4 O at 2.09 to 2.53 Å, and one O atom has moved 1.5 Å towards the defect's site.", "By these energies the crystal can't form from O₂ at 1000 K and 1 bar (−1.10 eV for O), so the growth that needs the least of that gas is taken, whether or not it is the best.", "These further numbers aren't settled. A state at a charge of 0 isn't counted, since a carrier might trap itself more deeply. If it is counted, then by r²SCAN's own states, at +1, 0 and −1, the metastable (0/−1) lies 0.99 eV above the valence-band top. At a charge of 0 the search for a trapped hole found one that is bound by 1.06 eV, but only 25% of it lies on its leading atom. The distortion that traps the hole costs 1.12 eV, so that its light would peak at 1.68 eV.", "Whether a charge more positive than 0 is stable isn't known, since that turns on an energy that this method can't give.", "These numbers aren't settled, and are only for information. The charges that came out stable are +1 and −1. With the Fermi level at the valence-band top, the formation energy came out at −0.35 eV at a charge of +1 and 3.04 eV or less at 0. A bound isn't a run's energy, but that of the next charge with a weakly bound carrier added. Counted from the valence-band top, the runs put the level (+1/−1) at 1.72 eV.", "With the Fermi level less than 0.76 eV below the conduction-band bottom its energy is below zero, so it would form until it had pushed the Fermi level back.", "The remaining notes are on the crystal's structure and ground state.", "The ground state's band edges weren't searched for again with spin–orbit coupling, so its gap with that may be too wide.", "Without spin–orbit coupling, a wide gap in r²SCAN of an oxide of Bi is typically within about 10% of the measured edge of absorption."]}, "run_times": {"this_property": ["Our DFT code, r²SCAN single point (55 atoms, 60 k-points): 39 s on 16 vCPUs (AMD EPYC).", "Our DFT code, r²SCAN single point, 4 runs (110 atoms, 1 k-point): from 44 s (charged cell) to 2.2 min (spin-polarised) on 4 vCPUs (Intel Xeon), summing to 5.9 min.", "Our DFT code, HSE06 single point with band energies (55 atoms, 15 k-points, bands at 3 k-points): 7.6 min on 32 vCPUs (AMD EPYC).", "Our DFT code, r²SCAN single point with band energies (55 atoms, 25 k-points, bands at 4 k-points): 28 s on 16 vCPUs (AMD EPYC).", "Our DFT code, r²SCAN DFPT Γ-point phonons, permittivity and Born charges with their ground state (55 atoms, 15 k-points, further k-points of its own for the field's response): 10 min on 16 vCPUs (AMD EPYC).", "Our DFT code, r²SCAN DFPT Γ-point phonons with their ground state (55 atoms, 60 k-points): 51 min on 16 vCPUs (AMD EPYC).", "pydefect, finite-size charge corrections, 19 runs: 2 to 6 s each on 4 vCPUs, summing to 61 s.", "Its runs, timed or not, include those on the perfect crystal, and any on an element, but not those behind its hull of competing phases."]}}